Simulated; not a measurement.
{"formula": "Ca4InGa2", "space_group": "R-3m", "property": "Bader charges", "method": {"name": "r²SCAN, with Bader's analysis of the density", "program": "our DFT code", "known_error": "In our tests on over 100 crystals, our DFT code's and VASP's mean charges of an element differed by 0.01 e in the median, and by about 0.3 e at most, in perchlorates, where our DFT code's match a calculation with all the electrons."}, "notes": ["A Bader charge is not an oxidation state: in a salt it's usually smaller, and in an alloy it also counts how the atoms share the space.", "Our own script averages the atoms' charges, and gives any maximum of the density on a bond between two like atoms of a non-metal or metalloid to those atoms.", "Electrons between the atoms, as in an electride, count as an atom's unless the density has a maximum there."], "values": {"mean_charges_e": {"Ca": 1.28, "In": -1.03, "Ga": -2.04}, "mean_basin_volumes_Å3": {"Ca": 17.1, "In": 36.0, "Ga": 48.4}}, "structure": {"cell": {"a": 5.221, "c": 25.557}, "sites": [["Ca", "6c", 0, 0, 0.1275], ["Ca", "6c", 0, 0, 0.379], ["In", "3a", 0, 0, 0], ["Ga", "6c", 0, 0, 0.2524]], "relaxed_in": "r²SCAN", "starting_structure": "a calculated one from the Alexandria database"}, "ground_state": {"method": "r²SCAN", "program": "our DFT code", "energy_above_hull_meV_per_atom": 92, "magnetic_order": "none"}, "run_times": {"this_property": ["Our DFT code, r²SCAN single point with Bader charges (7 atoms, 500 k-points): 17 s on 4 vCPUs (Intel Xeon)."]}}